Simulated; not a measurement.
{"formula": "Rb3LiSi4", "space_group": "Pnma", "property": "spin–orbit splittings at the band edges", "method": {"name": "r²SCAN with spin–orbit coupling", "program": "dft", "known_error": "In our tests on 11 semiconductors with no atom heavier than tellurium, r²SCAN's split-off energies were typically 5% under the measured ones (in Carrier and Wei, arXiv:cond-mat/0403409), while its gaps are usually too narrow, and its spin splittings have had only one test against measurement (Sakano et al., arXiv:1205.3005)."}, "notes": ["The bands, and so the gap, were made self-consistent with spin–orbit coupling, with no atom moved.", "The crystal has an inversion, which with time reversal keeps every level twofold, so no band's spins are split.", "The remaining notes are on the crystal's structure and ground state.", "The gap in r²SCAN is typically 20 to 30% too narrow, by our tests."], "values": {"r²SCAN_gap_without_the_coupling_eV": 1.77, "r²SCAN_gap_with_the_coupling_eV": 1.77, "valence_top_at": "Γ", "conduction_bottom_at": "Γ", "valence_spin_splitting_meV": 0, "valence_spin_splitting_coefficient_α_eV_Å": 0, "conduction_spin_splitting_meV": 0, "conduction_spin_splitting_coefficient_α_eV_Å": 0}, "structure": {"cell": {"a": 7.875, "b": 9.907, "c": 12.775}, "sites": [["Rb", "4c", 0.1486, 0.25, 0.4006], ["Rb", "8d", 0.1508, 0.0543, 0.6941], ["Li", "4a", 0, 0, 0], ["Si", "4c", 0.0108, 0.25, 0.9205], ["Si", "4c", 0.1339, 0.25, 0.0954], ["Si", "8d", 0.2259, 0.6308, 0.4533]], "relaxed_in": "r²SCAN", "starting_structure": "a guess, made by putting other elements into another crystal's structure, and relaxing or resizing it with learned potentials"}, "ground_state": {"method": "r²SCAN", "program": "dft", "energy_above_hull_meV_per_atom": 0, "magnetic_order": "none"}, "notes_on_the_results": {"notes": ["Without the coupling, neither edge is a threefold level that lies clear of the other bands, so no split-off energy is given."]}, "run_times": {"this_property": ["r²SCAN+SOC single point with band energies (32 atoms, 12 k-points, with a search for the band edges over many further k-points): 40 s on 16 vCPUs (Intel Xeon)."]}}